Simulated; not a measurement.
{"formula": "Ca2CuF6", "space_group": "P4_2/mnm", "property": "relaxed structure and formation energy", "method": {"name": "r²SCAN", "program": "dft", "known_error": "On oxides and halides in our tests, it missed measured formation enthalpies by 0.07 eV per atom and volumes by 1% on average. Its competing phases and elements may have used any of our builds. Put on one zero, their energies agreed within 0.13 meV per atom in nine of ten, but about one magnetic run in fifty ended in another state."}, "notes": ["A learned potential took the relaxation's first steps, and DFT finished it. No distortion of lower symmetry was looked for, except any that an order of spins or orbitals brings, so the crystal may be unstable against one.", "The hull is built from a list of measured and predicted phases of these elements, in the same method. Most of those were relaxed by a learned potential and then loosely by DFT, which in a few left the potential's cell as it was.", "In our tests the cohesive energies of 22 transition metals missed by 0.4 eV per atom on average, and a compound carries its elements' errors in proportion.", "A label such as F1 counts that element's sites, in the structure's order.", "The formation energy is relative to fcc Ca, fcc Cu and F₂ molecules.", "r²SCAN can choose the wrong magnetic order, or give one to a crystal that really has none."], "caution": "Some of these results are doubtful; see the notes after them.", "values": {"formation_energy_eV_per_atom": -3.35, "energy_above_hull_meV_per_atom": 104, "cohesive_energy_eV_per_atom": 4.83, "band_gap_eV": 1.11, "gap_is_direct": true, "least_direct_gap_eV": 1.11, "density_g_per_cm3": 3.36, "volume_Å3_per_atom": 14.13, "magnetic_order": "ferromagnetic", "kind_of_order_is_decided_in_this_method": false, "net_moment_μB_per_formula_unit": 1.0, "dimensions_of_bonding": 3, "is_polar": false, "nearest_neighbours_Å": {"Cu–F": 1.93, "Ca–F": 2.19}, "neighbours": {"Ca": "6 F (2 at 2.19, 2 at 2.25 and 2 at 2.33 Å) [CaF₆ octahedron, angles 71 to 102°]", "Cu": "6 F (2 at 1.93 and 4 at 2.10 Å) [CuF₆ octahedron, angles 77 to 103°]", "F1": "1 Cu at 1.93 Å and 2 Ca at 2.33 Å", "F2": "1 Cu at 2.10 Å and 2 Ca at 2.19 and 2.25 Å"}, "shortest_distances_of_other_pairs_Å": {"Ca–Ca": 3.44, "Ca–Cu": 3.46}, "lowest_mixture_of_other_formulas": [{"formula": "CaCuF4", "space_group": "I4/mcm", "share_of_atoms": 0.667, "formation_energy_eV_per_atom": -3.06, "structure_is_from": "the Materials Project"}, {"formula": "CaF2", "space_group": "Fm-3m", "share_of_atoms": 0.333, "formation_energy_eV_per_atom": -4.245, "structure_is_from": "the Materials Project"}], "energy_above_that_mixture_meV_per_atom": 104}, "structure": {"cell": {"a": 4.955, "c": 10.362}, "sites": [["Ca", "4e", 0, 0, 0.3339], ["Cu", "2a", 0, 0, 0], ["F", "4f", 0.2753, 0.2753, 0], ["F", "8j", 0.313, 0.313, 0.3421]], "relaxed_in": "r²SCAN", "before_relaxation": {"source": "a calculated one from the Alexandria database", "space_group": "P4_2/mnm", "cell": {"a": 5.048, "c": 10.374}, "sites": [["Ca", "4e", 0, 0, 0.3339], ["Cu", "2a", 0, 0, 0], ["F", "4f", 0.2827, 0.2827, 0], ["F", "8j", 0.3129, 0.3129, 0.3435]]}}, "notes_on_the_results": {"notes": ["Another state ties with parallel spins, which are shown by convention.", "The lowest orders that were compared lie within 1 meV per magnetic atom of each other, so in this method the crystal would order only below about 10 K, if at all, unless other pairs of spins couple more strongly.", "Through its 6 F, Ca shares edges with 1 Ca and 1 Cu, and corners with 4 Ca (Ca–F–Ca 124°) and 4 Cu. Through its 6 F, Cu shares edges with 2 Ca, and corners with 8 Ca.", "Another structure of this formula, one built by analogy with a form of Sr₂CuF₆, in space group Cmce, lies 100 meV per atom below the crystal. That structure has a formation energy of −3.451 eV per atom and 12.8 Å³ per atom, and is listed with 18 atoms in its primitive cell. On its own mesh of k-points, that structure's gap is 2.4 eV in r²SCAN (a full calculation may find another magnetic order, and a gap that differs by about 1 eV).", "The magnetic order is undecided, since the lowest states are too close to rank with confidence.", "The gap depends on the order: in r²SCAN and on the same k-points, another state, with opposed spins and no net moment, has a gap that is 0.09 eV wider.", "The band gap is direct, at Γ. Both edges of the gap belong to the minority spin. The valence bands are as high at Z, to within 0.01 eV.", "Without a U, the gap in r²SCAN of a compound with moments on an open d shell can be several times too narrow."]}, "run_times": {"relaxation_and_ground_state": ["The learned potential PET-MAD, first guess at the structure, which DFT may not use (18 atoms): 12 s on 4 vCPUs (AMD EPYC).", "r²SCAN single point, 6 runs (18 atoms): from 8 s (75 k-points, light settings) to 21 s (144 k-points, spin-polarised) on 4 vCPUs (AMD EPYC), summing to 81 s.", "r²SCAN single point, 5 runs (spin-polarised): from 12 s to 27 s (both of those: 36 atoms, 32 k-points, light settings) on 16 vCPUs, summing to 94 s.", "r²SCAN relaxation (18 atoms, 64 k-points, spin-polarised, 6 steps): 18 s on 16 vCPUs (Intel Xeon).", "r²SCAN single point with band energies, 2 runs (18 atoms, 144 k-points, spin-polarised): 13 s (bands at 46 k-points) and 14 s (bands at 21 k-points) on 16 vCPUs (AMD EPYC).", "Together these used 43 vCPU-minutes."]}}